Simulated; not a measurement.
{"formula": "YPdGa2Al", "space_group": "I-4m2", "property": "orbital make-up of the electronic states", "method": {"name": "r²SCAN, with Löwdin's projections of the states", "program": "our DFT code", "known_error": "In our tests on 61 crystals, our DFT code and VASP agreed within 0.05 eV on a centre and 1 point on a share nine times in ten, but another choice of orbitals often changes a share by 10 to 60% of itself, and typically moves a centre by 0.1 eV, or by 0.3 for an early metal's d and 0.7 for a metal's p."}, "notes": ["Our DFT code projects the states on free atoms' orbitals, made orthogonal by Löwdin's method, and our own script averages over energy, so counts and shares are approximate.", "A shell's centre is the mean energy of the middle 80% of its filled states, over all its element's atoms, and its marks are the means around their 10% and 90% points. Its count includes its share of the bonds, so a formally empty shell has one too.", "Energies are from the Fermi level, and states are counted down to −12 eV, or −17 for Y 4d, Ga 4s, Ga 4p and Al 3p. A shell may have gaps between its marks, so its centre is a mean and needn't be a level. Weight in a distant band can pull a mark far out, and the centre too.", "Densities of states are of both spins, and are converged to about 5%, except beside narrow peaks and in dips. Those at the Fermi level are averaged over about 0.1 eV, so beside a steep edge they take in its tail.", "The rest of the states lies in shells that aren't named, such as most elements' outer s, or in no orbital, as between the atoms. Most metals' empty p shells aren't projected on, so their neighbours' counts and shares take in part of that weight.", "The d shell of Y is wide enough to take in part of the neighbours' states, so its weight in the filled states and at the Fermi level can be too high."], "structure": {"cell": {"a": 4.04, "c": 11.096}, "sites": [["Y", "2a", 0, 0, 0], ["Pd", "2c", 0, 0.5, 0.25], ["Ga", "4e", 0, 0, 0.3907], ["Al", "2d", 0, 0.5, 0.75]], "relaxed_in": "r²SCAN", "starting_structure": "a calculated one from the Alexandria database"}, "values": {"filled_shells": {"Y 4d": {"electrons_per_atom": 2.0, "centre_eV": -2.15, "lower_mark_eV": -6.9, "upper_mark_eV": -0.2}, "Pd 4d": {"electrons_per_atom": 9.3, "centre_eV": -3.39, "lower_mark_eV": -4.8, "upper_mark_eV": -1.7}, "Ga 4s": {"electrons_per_atom": 1.0, "centre_eV": -7.23, "lower_mark_eV": -9.2, "upper_mark_eV": -2.7}, "Ga 4p": {"electrons_per_atom": 2.4, "centre_eV": -2.92, "lower_mark_eV": -6.8, "upper_mark_eV": -0.5}, "Al 3p": {"electrons_per_atom": 2.1, "centre_eV": -3.66, "lower_mark_eV": -8.0, "upper_mark_eV": -0.7}}, "states_at_the_fermi_level_per_eV_per_atom": 0.41, "mean_states_per_eV_per_atom_in_ranges_from_the_fermi_level": {"−1.5 to 0 eV": 0.54, "−0.3 to 0 eV": 0.5, "0 to 0.3 eV": 0.3, "0 to 1.5 eV": 0.24}, "shares_at_the_fermi_level_percent": {"Y 4d": 38, "Ga 4p": 34, "Pd 4d": 11, "Al 3p": 9, "Ga 4s": 2, "the rest": 6}, "states_at_the_fermi_level_per_eV_per_atom_of_its_element": {"Y 4d": 0.77, "Pd 4d": 0.23, "Ga 4s": 0.025, "Ga 4p": 0.34, "Al 3p": 0.19}}, "ground_state": {"method": "r²SCAN", "program": "our DFT code", "energy_above_hull_meV_per_atom": 77, "magnetic_order": "none"}, "notes_on_the_results": {"notes": ["Within 1.5 eV of the Fermi level the density of states, per eV and atom and averaged over about 0.1 eV, is highest (0.59) at −1.45 eV. Within 1.5 eV of the Fermi level it is lowest (0.16) at the upper end of that range."]}, "run_times": {"this_property": ["Our DFT code, r²SCAN single point with density of states (5 atoms, 9×9×9 k-mesh, 17×17×17 k-mesh for the density of states): 53 s on 4 vCPUs (AMD EPYC)."]}}